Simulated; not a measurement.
{"material": "amorphous Si₆₁Y₃₉ oxynitride with 57% N", "nominal_atomic_percent": {"N": 33.3, "O": 25.12, "Si": 25.37, "Y": 16.22}, "how_its_cells_were_made": "The learned potential PET-MAD-S 1.6 cooled 6 melts of about 100 atoms (starting temperature 3800 to 4200 K) at 85 to 93 K/ps, with its pressure corrected to DFT's, to 45% of their starting temperature, and then to 300 K in a few ps. VASP, in r²SCAN+rVV10 without spin, then relaxed each glass's atoms and volume at 0 K. Springs kept the hot anions from pairing. So fast a quench leaves more disorder than a real glass has, and the composition may really crystallise or unmix.", "cell": "Number 4 of 6. One cell's values scatter about the glass's.", "atoms_in_the_cell": {"N": 32, "O": 24, "Si": 24, "Y": 16}, "structure": {"method": "A learned potential's quench, last relaxed in r²SCAN+rVV10 by our DFT code.", "cubic_cell_side_angstrom": 10.519, "positions_angstrom": {"N": [[1.29, 4.25, 9.85], [2.49, 7.65, 2.9], [0.17, 6.53, 2.58], [9.98, 8.1, 8.2], [6.73, 0.86, 8.39], [8.3, 5.31, 3.16], [5.67, 4.32, 0.4], [3.09, 2.82, 4.38], [1.0, 9.73, 2.21], [1.48, 4.26, 6.88], [8.84, 9.84, 2.92], [1.51, 9.95, 7.51], [4.16, 6.61, 1.01], [6.38, 4.18, 8.11], [5.94, 9.93, 4.3], [4.18, 5.1, 6.41], [9.55, 2.83, 5.79], [0.24, 0.76, 4.42], [8.12, 6.33, 8.49], [10.5, 1.87, 0.13], [7.6, 8.1, 4.41], [0.53, 4.21, 3.99], [1.97, 6.41, 5.16], [5.27, 2.54, 6.31], [3.89, 8.97, 9.04], [4.89, 6.93, 4.03], [0.31, 8.47, 4.64], [9.51, 0.35, 8.48], [5.32, 6.62, 8.96], [2.46, 6.74, 7.86], [7.87, 9.09, 9.9], [3.64, 3.49, 8.65]], "O": [[7.54, 2.58, 0.61], [3.19, 0.9, 9.44], [6.15, 0.34, 0.95], [9.85, 4.3, 1.3], [7.57, 9.17, 7.21], [5.56, 4.48, 4.35], [3.08, 5.01, 2.78], [1.05, 2.11, 8.15], [8.67, 2.14, 3.11], [3.62, 0.29, 6.86], [4.51, 8.06, 6.66], [5.72, 2.22, 3.69], [1.63, 3.17, 1.84], [6.56, 6.23, 6.29], [0.88, 9.55, 10.05], [3.0, 10.08, 4.19], [3.9, 2.09, 1.17], [6.99, 6.56, 0.52], [6.16, 8.34, 2.21], [9.83, 5.54, 6.28], [9.69, 6.99, 0.05], [3.51, 9.72, 1.57], [9.13, 3.15, 8.68], [8.12, 0.64, 5.21]], "Si": [[7.89, 10.15, 8.51], [5.99, 8.25, 3.82], [9.35, 1.68, 4.54], [0.02, 4.19, 5.7], [1.97, 3.48, 8.41], [7.7, 9.86, 4.22], [4.01, 7.52, 8.17], [9.91, 5.04, 2.86], [2.52, 9.34, 2.83], [5.27, 5.81, 5.29], [8.74, 7.7, 9.37], [4.81, 3.77, 7.42], [5.5, 5.99, 0.14], [1.08, 7.11, 3.91], [3.03, 10.26, 8.33], [0.49, 3.41, 0.61], [6.57, 5.88, 7.95], [2.55, 5.64, 6.5], [3.78, 6.55, 2.69], [10.46, 9.82, 3.58], [0.23, 9.58, 8.52], [4.77, 3.01, 4.76], [10.11, 1.87, 8.97], [2.1, 3.79, 3.41]], "Y": [[7.03, 3.62, 2.62], [8.31, 7.36, 2.21], [1.17, 7.78, 0.82], [2.0, 0.76, 0.68], [1.81, 1.37, 5.87], [5.64, 10.22, 6.59], [2.39, 8.59, 5.93], [5.51, 2.0, 10.06], [8.48, 0.71, 1.12], [7.93, 4.47, 10.15], [7.59, 2.52, 7.03], [0.24, 5.92, 8.32], [5.57, 8.86, 0.16], [8.7, 7.47, 6.21], [3.43, 4.16, 0.56], [4.82, 0.62, 2.67]]}}, "density": {"method": "The volume that VASP's r²SCAN+rVV10 gave after the learned potential's quench.", "known_error": "It was 4% from the measured density (root mean square) in 45 oxide glasses and dense films.", "g_per_cm3": 4.18}, "thermal_conductivity": {"method": "Calculated by the harmonic theory of Allen and Feldman, in r²SCAN+rVV10 without spin, by our plane-wave PAW DFT code. That relaxed the cell's atoms again at its volume, to 0.003 eV/Å, and found its force constants by perturbation theory, at 500 eV and Γ. They were interpolated to 4×4×4 wavevectors, with the long-ranged forces of the Born charges. A mode's diffusivity sums its couplings to the others by the heat flux, and we gave that sum's delta function a Gaussian's standard deviation of 1.5 meV, which is four spacings of the lower half of the modes. The modes have Bose–Einstein statistics, and the structure is frozen at every temperature. Anharmonicity, the long free paths of sound waves, any electrons' heat and a film's interfaces are left out.", "known_error": "It usually reads low, and it failed its check on films. For about 55 bulk oxide glasses at room temperature, it gave a median 0.8 of the measured value, and 0.65 to 1.1 for eight in ten. About a quarter of those were measured as diffusivities, which we multiplied by our own heat capacities. For 19 oxide and nitride films the median was 0.8 too, but that range was 0.5 to 1.6, and it predicted the changes between one laboratory's films no better than assuming none. In–Zn and In–Ga–Zn oxides read 0.45 to 0.75, and no oxide of Hf or Zr could be checked. Other temperatures are nearly unchecked, and the cold values can be much lower still, as Si₃N₄'s was at 100 K.", "at_300_k_w_per_m_k": 0.883, "along_x_y_and_z_at_300_k_w_per_m_k": [0.887, 0.906, 0.856], "by_temperature_w_per_m_k": {"100 K": 0.392, "150 K": 0.572, "200 K": 0.707, "250 K": 0.808, "300 K": 0.883, "400 K": 0.984, "500 K": 1.04, "600 K": 1.08}}, "dielectric_response": {"method": "Perturbation theory in r²SCAN+rVV10 by our DFT code, on a shifted 2×2×2 mesh, with the ions' part from the harmonic modes at Γ. One soft mode can dominate that part in a cell.", "known_error": "These weren't themselves checked against measurements. In 356 oxide cells both constants were a median 2% above those of a method in VASP, whose static constant erred by about 25% against measured oxides. That one was 1.6 to 1.8 times too high for five of nine films with much La or Zr, and only 0.4 to 0.6 of the four highest measured constants, those of Nb₂O₅, SrTa₂O₆, LaLuO₃ and a bismuth borate.", "electronic_dielectric_constant": 4.26, "static_dielectric_constant": 16.3, "mean_born_charges_e": {"N": -2.58, "O": -2.27, "Si": 3.19, "Y": 3.77}}, "run_times": ["r²SCAN+rVV10 relaxation, perturbation theory with a field and Allen–Feldman sums in our DFT code (96 atoms): 349 s on 16 vCPUs (AMD EPYC)."]}